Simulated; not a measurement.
{"formula": "Fr2CrF5", "space_group": "P4/mmm", "property": "Bader charges", "method": {"name": "r²SCAN+U (U = 1 eV on Cr), with Bader's analysis of the density", "program": "our DFT code", "known_error": "In our tests on over 100 crystals, our DFT code's and VASP's mean charges of an element differed by 0.01 e in the median, and by about 0.3 e at most, in perchlorates, where our DFT code's match a calculation with all the electrons."}, "notes": ["A Bader charge is not an oxidation state: in a salt it's usually smaller, and in an alloy it also counts how the atoms share the space.", "Our own script averages the atoms' charges, and gives any maximum of the density on a bond between two like atoms of a non-metal or metalloid to those atoms.", "The values leave out spin–orbit coupling.", "The remaining notes are on the crystal's structure and ground state.", "Nearly all the compounds of Fr from which the hull is built are copies of like elements' compounds, so a missing competing phase is likelier than usual.", "In our tests on five chlorides and bromides, the gap in r²SCAN with a U was up to 1.5 eV too narrow. We have tested no fluoride, whose gap may be several eV too narrow.", "r²SCAN+U can choose the wrong magnetic order, or give one to a crystal that really has none."], "values": {"mean_charges_e": {"Fr": 0.94, "Cr": 2.05, "F": -0.79}, "mean_basin_volumes_Å3": {"Fr": 38.2, "Cr": 7.5, "F": 15.2}}, "structure": {"cell": {"a": 6.78, "c": 3.983}, "sites": [["Fr", "2e", 0, 0.5, 0.5], ["Cr", "1a", 0, 0, 0], ["F", "1b", 0, 0, 0.5], ["F", "4j", 0.1984, 0.1984, 0]], "relaxed_in": "r²SCAN+U (U = 1 eV on Cr)", "starting_structure": "a guess, made by putting other elements into another crystal's structure, with its cell estimated from like compounds, by learned potentials and a fit to DFT's volumes"}, "ground_state": {"method": "r²SCAN+U", "program": "our DFT code", "energy_above_hull_meV_per_atom": 0, "magnetic_order": "antiferromagnetic"}, "notes_on_the_results": {"notes": ["The basins leave out 13% of the cell, where the density is under 0.001 electrons per bohr³."]}, "run_times": {"this_property": ["Our DFT code, r²SCAN+U single point with Bader charges (16 atoms, 96 k-points, spin-polarised): 94 s on 4 vCPUs (Intel Xeon)."]}}